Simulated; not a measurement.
{"formula": "Ag3Fe2Br8", "space_group": "C2/m", "property": "orbital make-up of the electronic states", "method": {"name": "r²SCAN+U+rVV10 (U = 2.5 eV on Fe), with Löwdin's projections of the states", "program": "our DFT code", "known_error": "In our tests on eleven compounds of Cr to Ni, VASP's U, which acts on other orbitals than our DFT code's, gave the d states 1 to 9 points more of the valence edge, in one made the lowest empty state another band's, and moved the d states' centre up by up to 0.4 eV and the anion's p down by up to 0.6 in the five where those were compared, while another choice of orbitals often changes a share by 10 to 60% of itself."}, "notes": ["Our DFT code projects the states on free atoms' orbitals, made orthogonal by Löwdin's method, and our own script averages over energy, so counts and shares are approximate.", "A shell's centre is the mean energy of the middle 80% of its filled states, over all its element's atoms, and its marks are the means around their 10% and 90% points. Its count includes its share of the bonds, so a formally empty shell has one too.", "Energies are from the valence-band top, and states are counted down to −12 eV, or −17 for Br 4p. A shell may have gaps between its marks, so its centre is a mean and needn't be a level. Weight in a distant band can pull a mark far out, and the centre too.", "The U lowers the filled states of the shell that it acts on and raises the empty ones, so these figures depend on its size.", "The shares of the highest filled and the lowest empty state are means over any states that are degenerate with them. Those within 0.3 eV can differ, since a flatter band nearby can outweigh that state.", "The rest of the states lies in shells that aren't named, such as most elements' outer s, or in no orbital, as between the atoms. Most metals' empty p shells aren't projected on, so their neighbours' counts and shares take in part of that weight.", "These states are calculated without spin–orbit coupling, which would split Br 4p.", "The remaining notes are on the crystal's structure and ground state.", "In our tests on five chlorides and bromides, the gap in r²SCAN with a U was up to 1.5 eV too narrow.", "r²SCAN+U+rVV10 can choose the wrong magnetic order, or give one to a crystal that really has none."], "caution": "The crystal's structure or ground state is in some doubt; see the notes after the results.", "structure": {"cell": {"a": 13.39, "b": 8.034, "c": 6.896, "beta": 107.93}, "sites": [["Ag", "2a", 0, 0, 0], ["Ag", "4h", 0, 0.2789, 0.5], ["Fe", "4i", 0.3145, 0, 0.8709], ["Br", "4i", 0.1226, 0, 0.7326], ["Br", "4i", 0.3577, 0, 0.2376], ["Br", "8j", 0.1233, 0.2522, 0.2566]], "relaxed_in": "r²SCAN+U+rVV10 (U = 2.5 eV on Fe)", "starting_structure": "a calculated one from the Alexandria database"}, "values": {"filled_shells": {"Ag 4d": {"electrons_per_atom": 9.9, "centre_eV": -2.5, "lower_mark_eV": -3.8, "upper_mark_eV": -0.9}, "Fe 3d": {"electrons_per_atom": 6.2, "centre_eV": -4.68, "lower_mark_eV": -5.9, "upper_mark_eV": -1.0}, "Br 4p": {"electrons_per_atom": 5.5, "centre_eV": -2.55, "lower_mark_eV": -4.4, "upper_mark_eV": -0.7}}, "shares_within_0.3_eV_of_the_valence_band_top_percent": {"Br 4p": 51, "Fe 3d": 25, "Ag 4d": 23, "the rest": 2}, "shares_within_0.3_eV_of_the_conduction_band_bottom_percent": {"Br 4p": 44, "Fe 3d": 37, "Ag 4d": 17, "the rest": 3}, "shares_of_the_highest_filled_state_percent": {"Br 4p": 67, "Ag 4d": 32, "the rest": 1}, "shares_of_the_lowest_empty_state_percent": {"Fe 3d": 48, "Br 4p": 33, "Ag 4d": 14, "the rest": 5}}, "ground_state": {"method": "r²SCAN+U+rVV10", "program": "our DFT code", "energy_above_hull_meV_per_atom": 58, "magnetic_order": "antiferromagnetic"}, "notes_on_the_results": {"notes": ["The remaining notes are on the crystal's structure and ground state.", "The electrons with a U may settle in several states, and this is the lowest that a search found in this cell."]}, "run_times": {"this_property": ["Our DFT code, r²SCAN+U+rVV10 single point with density of states (26 atoms, 5×5×5 k-mesh, 8×8×8 k-mesh for the density of states, spin-polarised): 12 min on 16 vCPUs (Intel Xeon)."]}}